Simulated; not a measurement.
{"formula": "BaLaZn4", "space_group": "Imm2", "property": "orbital make-up of the electronic states", "method": {"name": "r²SCAN, with Löwdin's projections of the states", "program": "our DFT code", "known_error": "In our tests on 61 crystals, our DFT code and VASP agreed within 0.05 eV on a centre and 1 point on a share nine times in ten, but another choice of orbitals often changes a share by 10 to 60% of itself, and typically moves a centre by 0.1 eV, or by 0.3 for an early metal's d and 0.7 for a metal's p."}, "notes": ["Our DFT code projects the states on free atoms' orbitals, made orthogonal by Löwdin's method, and our own script averages over energy, so counts and shares are approximate.", "A shell's centre is the mean energy of the middle 80% of its filled states, over all its element's atoms, and its marks are the means around their 10% and 90% points. Its count includes its share of the bonds, so a formally empty shell has one too.", "In our tests against measurement (in arXiv:1505.05245 and arXiv:2007.11150), r²SCAN put the d states of Zn and Cd 1.6 to 3.2 eV too high.", "Energies are from the Fermi level, and states are counted down to −12 eV, or −17 for Ba 5p, La 5d and Zn 3d. A shell may have gaps between its marks, so its centre is a mean and needn't be a level. Weight in a distant band can pull a mark far out, and the centre too.", "Densities of states are of both spins, and are converged to about 5%, except beside narrow peaks and in dips. Those at the Fermi level are averaged over about 0.1 eV, so beside a steep edge they take in its tail.", "The empty d shell of Ba is projected on for the shares, and not for the counts.", "The d shells of Ba and La are wide enough to take in part of the neighbours' states, so their weight in the filled states and at the Fermi level can be too high.", "The f shell of La is empty in the free atom, so its count is mixed in from other states, and its weight in the filled states and at the Fermi level depends much on the projection.", "These states are calculated without spin–orbit coupling, which would split Ba 5p."], "caution": "Some of these results are doubtful; see the notes after them.", "structure": {"cell": {"a": 4.657, "b": 7.965, "c": 7.842}, "sites": [["Ba", "2a", 0, 0, 0], ["La", "2b", 0, 0.5, 0.0742], ["Zn", "4d", 0, 0.1778, 0.377], ["Zn", "4d", 0, 0.29, 0.7113]], "relaxed_in": "r²SCAN", "starting_structure": "a calculated one from the Open Quantum Materials Database"}, "values": {"filled_shells": {"Ba 5p": {"electrons_per_atom": 6.0, "centre_eV": -13.78, "lower_mark_eV": -13.9, "upper_mark_eV": -13.5}, "La 5d": {"electrons_per_atom": 3.0, "centre_eV": -1.69, "lower_mark_eV": -5.2, "upper_mark_eV": -0.2}, "La 4f": {"electrons_per_atom": 0.2, "centre_eV": -1.01, "lower_mark_eV": -4.3, "upper_mark_eV": -0.1}, "Zn 3d": {"electrons_per_atom": 10.0, "centre_eV": -7.23, "lower_mark_eV": -7.5, "upper_mark_eV": -6.9}}, "states_at_the_fermi_level_per_eV_per_atom": 0.73, "mean_states_per_eV_per_atom_in_ranges_from_the_fermi_level": {"−1.5 to 0 eV": 0.58, "−0.3 to 0 eV": 0.68, "0 to 0.3 eV": 0.62, "0 to 1.5 eV": 0.66}, "shares_at_the_fermi_level_percent": {"La 5d": 33, "Ba 5d": 21, "La 4f": 3, "Zn 3d": 1, "the rest": 42}, "states_at_the_fermi_level_per_eV_per_atom_of_its_element": {"Ba 5d": 0.94, "La 5d": 1.43, "La 4f": 0.15, "Zn 3d": 0.008}}, "ground_state": {"method": "r²SCAN", "program": "our DFT code", "energy_above_hull_meV_per_atom": 50, "magnetic_order": "none"}, "notes_on_the_results": {"notes": ["Within 1.5 eV of the Fermi level the density of states, per eV and atom and averaged over about 0.1 eV, is highest (1.02) at +1.05 eV. Within 1.5 eV of the Fermi level it is lowest (0.25) at the lower end of that range.", "The rest of the states lies in shells that aren't named, such as most elements' outer s, or in no orbital, as between the atoms. At the Fermi level it is so large that the named shells are a poor description. Most metals' empty p shells aren't projected on, so their neighbours' counts and shares take in part of that weight.", "The remaining notes are on the crystal's structure and ground state.", "Another structure of this formula, one built by analogy with a form of LaScZn₄, in space group P6/mmm, lies 46 meV per atom below the crystal."]}, "run_times": {"this_property": ["Our DFT code, r²SCAN single point with density of states, 2 runs (6 atoms, 9×9×9 k-mesh, 16×16×16 k-mesh for the density of states): 30 to 82 s each on 16 vCPUs.", "Of these, the runs added for the analysis of the shells (methods run: r²SCAN) used 8.0 vCPU-minutes.", "Of these, the runs added for the analysis of the Fermi level (methods run: r²SCAN) used 22 vCPU-minutes.", "A calculation may also rest on runs that weren't added for it."]}}